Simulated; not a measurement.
{"formula": "MnCr2S4", "space_group": "Fd-3m", "property": "sound speeds, the Debye temperature, and rough estimates of the thermal conductivity", "method": {"name": "Christoffel's equation for sound, starting from the crystal as relaxed in r²SCAN", "program": "VASP 6.6.1", "run_in": "r²SCAN", "by_quantity": ["Debye temperature, longitudinal speed of sound, transverse speed of sound: r²SCAN, from the elastic constants"], "in_general": "The elastic constants, from strained cells in the ground state's own method, give the speeds and the Debye temperature. Cahill's model gives the conductivity of a glass, and Slack's formula a rough one for the crystal, with no scattering calculated and the anharmonicity guessed from Poisson's ratio. In our test on 51 measured crystals, with r²SCAN's elastic constants, Slack's was typically off by a factor of 2.6, either way. The ground state's own program gives the stresses. Our own scripts fit the elastic constants to them, and apply the published formulas."}, "values": {"longitudinal_sound_speed_of_a_polycrystal_in_km/s": 6.13, "shear_sound_speed_of_a_polycrystal_in_km/s": 3.18, "Debye_mean_of_the_sound_speeds_in_km/s": 3.54, "highest_sound_speed_in_any_direction_in_km/s": 6.37, "lowest_sound_speed_in_any_direction_in_km/s": 2.73, "acoustic_impedance_of_a_polycrystal_in_MRayl": 22.6, "Debye_temperature_from_the_elastic_constants_in_K": 399, "least_lattice_thermal_conductivity_at_300_K_by_Cahill's_model_in_W/(m_K)": 0.87, "lattice_thermal_conductivity_at_300_K_by_Slack's_formula_in_W/(m_K)": 3.5}, "structure": {"origin_choice": 2, "cell": {"a": 10.11}, "sites": [["Mn", "8a", 0.125, 0.125, 0.125], ["Cr", "16d", 0.5, 0.5, 0.5], ["S", "32e", 0.2613, 0.2613, 0.2613]], "relaxed_in": "r²SCAN", "starting_structure": "a measured one from the Crystallography Open Database"}, "notes_on_the_results": {"notes": ["Sound, from the elastic constants by VASP's r²SCAN: in a polycrystal 6.13 km/s lengthwise and 3.18 in shear, from a bulk modulus of 88.7 GPa, a shear modulus of 37.3 GPa and a density of 3.69 g/cm³. Its acoustic impedance is 22.6 MRayl.", "The three waves' speeds in km/s are 5.83, 3.52 and 3.52 along a. Over all directions they range from 2.73 to 6.37.", "Debye temperature: 399 K, from a mean speed of 3.54 km/s, which is over the single crystal's directions and weights the slowest waves most.", "Cahill's model gives 0.87 W/(m K) at 300 K for the conductivity that its lattice would have as a glass, which is roughly the least that it could have.", "Slack's formula gives 3.5 W/(m K) at 300 K, for 14 atoms in the primitive cell and a Grüneisen parameter of 1.87, which is only guessed from Poisson's ratio, 0.32. No scattering of phonons was calculated."]}, "run_times": {"this_calculation": ["The learned potential PET-OMat, finite-difference Hessian to precondition DFT's relaxation, 3 runs (14 atoms): 8 to 9 s each on 4 vCPUs (Intel Xeon), summing to 26 s.", "VASP, r²SCAN relaxation in a fixed cell for the elastic constants, 3 runs (14 atoms, 4×4×4 k-mesh, spin-polarised, 3 steps): 9.4 to 19 min each on 16 vCPUs (AMD EPYC), summing to 48 min.", "Together these used 13 vCPU-hours."]}}